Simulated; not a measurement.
{"property": "formation energy and charge levels of a defect in a 2D semiconductor or insulator", "host": "monolayer MoS₂ (2H)", "formula": "MoS2", "defect": "vanadium (V) on a site of Mo beside F on a site of S", "symbol": "V_Mo–F_S", "series": ["Atoms on a site of Mo, beside F on a site of S, in monolayer MoS₂, with what is put in changing", "Monolayers with V on the site of a cation beside F on the site of an anion, with the host changing"], "method": "Plane-wave PAW DFT in our DFT code, on a free-standing monolayer that repeats only in its plane, with no symmetry and no vibrations. r²SCAN+rVV10 made 81 rough relaxations in a cell of 48 sites at one k-point, from different sites, remade bonds, random moves and net spins, and from the lowest neutral shapes among 120 relaxations in a learned potential. The search had no starts from the learned potential PET-MAD. In 3,051 other cases its starts gave a neutral form over 0.1 eV (4% of a typical gap) below the other first starts' in 1.0%, and such a form of another defect in 2.4%. That test covered only neutral states. r²SCAN+rVV10 relaxed the lowest few at each charge in the main cell of 108 sites at Γ, and HSE06, which has no dispersion here, relaxed the lowest few of those, and each charge's shape at the next. r²SCAN+rVV10 also tried HSE06's lowest. rev-vdW-DF2 relaxed only r²SCAN+rVV10's lowest, or failing that HSE06's. Each of these three functionals has its own lattice, which is held. Forces were brought under 0.025 eV/Å. The charges from −2 to +2 were tried. The screened hybrid is a single point on HSE06's structure. It is r²SCAN with a share of exact exchange that follows the sheet's calculated screening, from 6% at short range to 100% at long range. Spin–orbit coupling is only in the values that name it, which are single points with any moment along the normal. Each listed charge's lowest state in the main cell was tested by our DFT code's search for lower electronic states. A charged cell is corrected to a lone defect by our own form of the dielectric-slab correction (after Komsa and others, Phys. Rev. X 4, 031044), with r²SCAN+rVV10's static polarisabilities and the far atoms' potentials. The large cell has 243 sites.", "lab_check_and_known_error": "This kind missed its lab check for levels, sites and ionisation energies, and passed it for the type of doping. The levels were measured by tunnelling in Mo and W dichalcogenides on substrates, while these sheets are free, and are themselves uncertain by 0.1 to 0.35 eV. With spin–orbit shifts added, HSE06's one-electron levels missed 21 measured depths by 0.30 eV on average (14% of the gap, against a mark of 10%), mostly by being shallower, and ordered 87% of clearly different pairs rightly. Its charge transition levels missed 12 by 0.29 eV (15%), the screened hybrid's by 0.27 (14%), and both ordered only 55% rightly. HSE06 had the measured type of doping in 24 of 26 cases, and the site, shape or spin in 10 of 14, some of them measured on thicker crystals, and two hosts' ionisation energies missed by 3% on average. Before doubtful measurements were set aside those were 25 of 29, 10 of 15 and, for three hosts, 6%. No formation energy was checked against a measurement. In r²SCAN+rVV10, and mostly in Mo and W dichalcogenides, a cell about twice as large moved formation energies and levels by 0.02 eV on average (under 1% of the mean energy or gap), though a shallow carrier's can move by 0.2. In that functional VASP repeated 49 formation energies to 0.02 eV on average (0.7% of their mean size), and 99 levels to under 0.01 eV (0.3% of the gap). In 59 cases from across this kind, a search with three times the starts found an HSE06 state that was over 0.1 eV lower (4% of a typical gap) at 10 of 195 charges, by up to 0.85 eV, though at none in a Mo or W dichalcogenide.", "definitions": "A defect counts as named while its guests stay near their sites and no other atom leaves its own by most of a bond. Other defects of the same atoms, such as swaps, weren't searched in full. Charge transition levels are thermodynamic, between the lowest shapes and spins found at each charge, and include the weakly screened energy of charging a sheet in vacuum. Of the band gaps, only the screened hybrid's and G₀W₀'s have that energy too, so a level just beyond another method's edge (a negative depth) can be inside a free sheet's gap. The screened hybrid's depths can be a few tenths of an eV too large, as its gap is mostly wider than G₀W₀'s and lacks spin–orbit coupling. A substrate or a dielectric would narrow the gap, and make donors and acceptors shallower. A carrier spreads over the cell if its mean weight on the outer half of the atoms is over 60% of that on all. A charge that is only such a carrier isn't counted, and a method that doesn't hold a charge has no value for its levels. A defect that is positive at mid-gap acts as a donor, and one that is negative as an acceptor, while a neutral one may still be a deep trap. There two charges are given where a level lies within 0.1 eV, and a neutral defect's spread carrier counts as given up. The screening length is 2π times the in-plane polarisability. One-electron levels are Kohn–Sham eigenvalues above that method's valence band, aligned by the far atoms with no charge correction. They're among the ten bands on either side of the last filled one, less those that spread over the cell. Without spin or spin–orbit coupling each holds two electrons. HSE06's solid reservoirs have r²SCAN+rVV10's cells, which are scaled to its own minimum unless they hold layers, chains or molecules. In a limit that is rich in one of the host's elements, the monolayer sets the other's, and no further compound is considered. A method in which the monolayer is unstable against its elements has no such limits. Heights count from the bent sheet, and nearest atoms are in Å from the defect's middle, with z along the normal. Moments are Hirshfeld's. A small v is a vacancy.", "notes": ["HSE06 suits metals poorly, so its formation energies that rest on metallic vanadium are less sure, though the levels don't rest on that. In HSE06, r²SCAN+rVV10 and rev-vdW-DF2 that metal has a cohesion of about 3.5, 4.9 and 5.6 eV an atom.", "At the charge +2, HSE06 didn't hold a further hole at the defect.", "In HSE06 the level to the charge -2 lies well inside the conduction band, and isn't listed."], "host_values": {"lattice_constants_Å": {"HSE06": [3.15], "r²SCAN+rVV10": [3.172], "rev-vdW-DF2": [3.17]}, "bonds_in_HSE06_Å": {"Mo–S": [2.39]}, "band_gap_eV": {"HSE06": 2.22, "screened hybrid": 2.75, "r²SCAN+rVV10": 1.77, "rev-vdW-DF2": 1.73, "r²SCAN+rVV10 with spin–orbit coupling": 1.73, "G₀W₀ from r²SCAN, on HSE06's structure": 2.49}, "valence_band_from_the_vacuum_eV": {"HSE06": -6.38, "screened hybrid": -6.66, "r²SCAN+rVV10": -6.16, "rev-vdW-DF2": -6.16, "r²SCAN+rVV10 with spin–orbit coupling": -6.12}, "static_screening_length_in_r²SCAN+rVV10_Å": 42.2, "formation_energy_eV_per_formula_unit": {"HSE06": -2.92, "r²SCAN+rVV10": -2.78, "rev-vdW-DF2": -2.68}}, "formation_energy_when_neutral_eV": {"from non-magnetic bcc V, F₂ gas, bcc Mo and α-S": {"HSE06": -1.7, "r²SCAN+rVV10": -1.99, "rev-vdW-DF2": -1.71, "r²SCAN+rVV10 in the large cell": -1.99}, "on the two limits": "They are lower bounds, since a guest's own compounds with the host's elements may form first, which can raise them by several eV.", "Mo-rich, with V from non-magnetic bcc V and F from F₂ gas": {"HSE06": -3.16, "r²SCAN+rVV10": -3.38, "rev-vdW-DF2": -3.05}, "S-rich, with V from non-magnetic bcc V and F from F₂ gas": {"HSE06": -4.62, "r²SCAN+rVV10": -4.77, "rev-vdW-DF2": -4.39}}, "energy_to_part_it_into_its_two_neutral_defects_eV": {"HSE06": 1.64, "r²SCAN+rVV10": 1.56, "rev-vdW-DF2": 1.63}, "charge_with_the_Fermi_level_at_mid_gap": {"HSE06": "0", "screened hybrid": "0", "r²SCAN+rVV10": "0", "rev-vdW-DF2": "0"}, "charges_stable_within_the_gap": {"HSE06": [0, -1], "screened hybrid": [1, 0, -1]}, "charge_transition_levels": [{"transition": "(+1/0)", "from_the_vacuum_eV": {"HSE06": -6.46, "screened hybrid": -6.48, "r²SCAN+rVV10": -6.4, "rev-vdW-DF2": -6.45, "r²SCAN+rVV10 with spin–orbit coupling": -6.39, "r²SCAN+rVV10 in the large cell": -6.4}, "above_the_valence_band_eV": {"HSE06": -0.08, "screened hybrid": 0.18, "r²SCAN+rVV10": -0.24, "rev-vdW-DF2": -0.29, "r²SCAN+rVV10 with spin–orbit coupling": -0.27, "r²SCAN+rVV10 in the large cell": -0.24}, "below_the_conduction_band_eV": {"HSE06": 2.3, "screened hybrid": 2.57, "r²SCAN+rVV10": 2.01, "rev-vdW-DF2": 2.01, "r²SCAN+rVV10 with spin–orbit coupling": 2.0, "r²SCAN+rVV10 in the large cell": 2.01}}, {"transition": "(0/-1)", "from_the_vacuum_eV": {"HSE06": -4.58, "screened hybrid": -4.39, "r²SCAN+rVV10": -4.35, "rev-vdW-DF2": -4.24, "r²SCAN+rVV10 with spin–orbit coupling": -4.35, "r²SCAN+rVV10 in the large cell": -4.35}, "above_the_valence_band_eV": {"HSE06": 1.79, "screened hybrid": 2.27, "r²SCAN+rVV10": 1.81, "rev-vdW-DF2": 1.92, "r²SCAN+rVV10 with spin–orbit coupling": 1.77, "r²SCAN+rVV10 in the large cell": 1.81}, "below_the_conduction_band_eV": {"HSE06": 0.43, "screened hybrid": 0.48, "r²SCAN+rVV10": -0.04, "rev-vdW-DF2": -0.19, "r²SCAN+rVV10 with spin–orbit coupling": -0.04, "r²SCAN+rVV10 in the large cell": -0.05}}], "agreement_of_the_methods": "HSE06, r²SCAN+rVV10 and rev-vdW-DF2 agree on the sign of the formation energy from the elements, and span 0.29 eV, or 15% of the largest. HSE06, screened hybrid, r²SCAN+rVV10 and rev-vdW-DF2 agree on its charge at mid-gap. From the vacuum, the 4 functionals' (+1/0) levels span 0.08 eV, or 4% of HSE06's gap. From the vacuum, the 4 functionals' (0/-1) levels span 0.34 eV, or 15% of HSE06's gap.", "states": [{"charge": 1, "method": "HSE06", "net_spin_μB": 1, "structure": "One V lies 0.05 Å sideways from a site of Mo, with 1 F at 2.11 Å, 5 S at 2.32 and 2.34 (×4) Å and 6 Mo at 3.10 (×2), 3.14 (×2) and 3.21 (×2) Å. One F lies 0.39 Å inwards from a site of S, with 1 V at 2.11 Å and 2 Mo at 2.18 Å. The two sites are 2.39 Å apart. The V and the F are 2.11 Å apart.", "largest_moments_μB": ["V 0.83", "Mo 0.20", "Mo 0.20", "Mo -0.08", "Mo -0.08"], "Bader_charges_e": ["V +1.51", "F -0.73"], "one_electron_levels_in_the_gap_eV": {"HSE06": ["1.66: up, empty, 49% on Mo, 26% on V, 23% on S", "2.05: up, empty, 59% on Mo, 24% on S, 15% on V", "2.14: up, empty, 61% on Mo, 23% on S, 15% on V", "0.55: down, empty, 54% on Mo, 33% on S, 12% on V"], "r²SCAN+rVV10 with spin–orbit coupling": ["0.11: empty", "1.43: empty", "1.56: empty", "1.61: empty", "1.66: empty"]}, "charge_correction_eV": 0.74, "nearest_atoms": ["V 0.00 -0.87 -0.07", "F 0.00 0.87 1.13", "Mo -1.57 1.80 -0.06", "Mo 1.57 1.80 -0.06", "S -1.53 -1.78 1.47", "S 1.53 -1.78 1.47", "S 0.00 0.88 -1.60", "S 1.54 -1.82 -1.54", "S -1.54 -1.82 -1.54", "S -1.56 3.59 1.52", "S 1.56 3.59 1.52", "S 3.11 0.91 1.52", "S -3.11 0.91 1.52", "Mo 3.14 -0.89 -0.03", "Mo -3.14 -0.89 -0.03", "Mo 1.61 -3.65 -0.01", "Mo -1.60 -3.65 -0.01"]}, {"charge": 0, "method": "HSE06", "net_spin_μB": 0, "structure": "One V lies 0.05 Å along the normal from a site of Mo, with 1 F at 2.15 Å, 5 S at 2.32 Å and 6 Mo at 3.13 Å. One F lies 0.38 Å inwards and 0.05 Å sideways from a site of S, with 1 V at 2.15 Å and 2 Mo at 2.17 Å. The two sites are 2.39 Å apart. The V and the F are 2.16 Å apart.", "Bader_charges_e": ["V +1.50", "F -0.73"], "one_electron_levels_in_the_gap_eV": {"HSE06": [], "r²SCAN+rVV10 with spin–orbit coupling": ["0.05 (×2): filled", "1.67 (×2): empty"]}, "nearest_atoms": ["V 0.00 -0.89 -0.08", "F 0.00 0.89 1.14", "Mo -1.56 1.82 -0.05", "Mo 1.56 1.82 -0.05", "S 1.51 -1.73 1.48", "S -1.51 -1.73 1.48", "S 1.52 -1.78 -1.56", "S -1.52 -1.78 -1.56", "S 0.00 0.88 -1.59", "S -1.56 3.61 1.52", "S 1.56 3.61 1.52", "S 3.11 0.93 1.52", "S -3.11 0.93 1.52", "Mo 3.13 -0.86 -0.04", "Mo -3.13 -0.86 -0.03", "Mo 1.57 -3.60 -0.01", "Mo -1.57 -3.60 -0.01"]}, {"charge": -1, "method": "HSE06", "net_spin_μB": 1, "structure": "One V lies 0.16 Å along the normal and 0.12 Å sideways from a site of Mo, with 5 S at 2.31 (×3) and 2.34 (×2) Å and 6 Mo at 3.06 (×2), 3.16 (×2) and 3.26 (×2) Å. One F lies 0.28 Å inwards and 0.21 Å sideways from a site of S, with 2 Mo at 2.13 Å. The two sites are 2.39 Å apart. The V and the F are 2.58 Å apart.", "largest_moments_μB": ["V 1.14"], "Bader_charges_e": ["V +1.48", "F -0.74"], "one_electron_levels_in_the_gap_eV": {"HSE06": ["0.17: up, filled, 46% on Mo, 34% on S, 19% on V", "0.22: up, filled, 62% on Mo, 29% on S, 9% on V", "0.46: up, filled, 36% on V, 33% on Mo, 26% on S, 5% on F", "0.28: down, filled, 61% on Mo, 31% on S, 7% on V", "0.37: down, filled, 52% on Mo, 35% on S, 12% on V"], "r²SCAN+rVV10 with spin–orbit coupling": ["0.06: filled", "0.18: filled", "0.24 (×2): filled", "0.36: filled", "1.06: filled"]}, "charge_correction_eV": 0.77, "nearest_atoms": ["V 0.00 -1.07 -0.21", "F 0.00 1.07 1.24", "Mo -1.56 1.78 -0.02", "Mo 1.56 1.78 -0.03", "S 1.50 -1.81 1.44", "S -1.50 -1.81 1.44", "S -1.61 -1.89 -1.64", "S 1.61 -1.89 -1.64", "S 0.00 0.80 -1.56", "S -1.56 3.58 1.54", "S 1.56 3.58 1.53", "Mo -1.59 -3.68 -0.06", "Mo 1.59 -3.68 -0.06", "S -3.11 0.86 1.53", "S 3.11 0.86 1.53", "Mo 3.15 -0.93 -0.04", "Mo -3.15 -0.93 -0.03", "Mo 0.00 4.49 -0.02"]}], "lowest_neutral_shapes_of_the_search": [{"method": "r²SCAN+rVV10, roughly, in the small cell", "above_the_lowest_eV": 0.0, "net_spin_μB": 0, "structure": "One V lies on a site of Mo, with 1 F at 2.15 Å, 5 S at 2.34 Å and 6 Mo at 3.15 (×4) and 3.17 (×2) Å. One F lies 0.39 Å inwards and 0.05 Å sideways from a site of S, with 1 V at 2.15 Å and 2 Mo at 2.19 Å. The two sites are 2.40 Å apart. The V and the F are 2.15 Å apart."}, {"method": "r²SCAN+rVV10, roughly, in the small cell", "above_the_lowest_eV": 1.01, "net_spin_μB": 2, "structure": "One V lies 0.18 Å along the normal and 0.15 Å sideways from a site of Mo, with 5 S at 2.28, 2.32, 2.34 (×2) and 2.40 Å and 6 Mo at 3.06, 3.10, 3.13, 3.24, 3.27 and 3.35 Å. One F lies 0.28 Å inwards and 0.24 Å sideways from a site of S, with 2 Mo at 2.12 and 2.14 Å. The two sites are 2.40 Å apart. The V and the F are 2.65 Å apart."}], "run_times": ["r²SCAN+rVV10 single point in our DFT code (48 atoms): 16 s on 4 vCPUs (AMD EPYC).", "r²SCAN+rVV10 rough relaxations of the search, up to eight in turn, in our DFT code, 19 runs (48 atoms): 80 to 1,539 s each on 4 vCPUs (AMD EPYC 9755).", "relaxations with a learned potential, and not DFT (48 atoms): 2 s on one shared H100.", "r²SCAN+rVV10 single point in our DFT code, 6 runs (108 atoms): 28 to 148 s each on 16 vCPUs (AMD EPYC, AMD EPYC 9755).", "r²SCAN+rVV10 relaxation in our DFT code, 11 runs (108 atoms): 103 to 403 s each on 16 vCPUs (AMD EPYC 9755, Intel Xeon 6975P-C, Intel Xeon Platinum 8488C).", "HSE06 single point in our DFT code (108 atoms): 13 s on one H200.", "HSE06 relaxation in our DFT code, 12 runs (108 atoms): 13 to 47 s each on one H100.", "HSE06 search for a lower electronic state in our DFT code, 4 runs (108 atoms): 52 to 75 s each on one H100.", "r²SCAN+rVV10 search for a lower electronic state in our DFT code, 6 runs (108 atoms): 379 to 1,219 s each on 16 vCPUs (AMD EPYC 9755).", "screened hybrid single point in our DFT code (108 atoms): 24 s on one H200.", "screened hybrid single point with a search for a lower electronic state in our DFT code, 4 runs (108 atoms): 52 to 134 s each on one H100.", "rev-vdW-DF2 single point in our DFT code (108 atoms): 30 s on 16 vCPUs (AMD EPYC).", "rev-vdW-DF2 relaxation with a search for a lower electronic state in our DFT code, 4 runs (108 atoms): 109 to 416 s each on 16 vCPUs (AMD EPYC 9755, Intel Xeon 6975P-C).", "r²SCAN+rVV10 spin–orbit single point in our DFT code (108 atoms): 11 s on one H200.", "r²SCAN+rVV10 spin–orbit single point with a search for a lower electronic state in our DFT code, 4 runs (108 atoms): 21 to 49 s each on one H100.", "r²SCAN+rVV10 single point in our DFT code (243 atoms): 13 s on one H100.", "r²SCAN+rVV10 relaxation in our DFT code, 4 runs (243 atoms): 17 to 37 s each on one H100."]}